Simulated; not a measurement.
{"formula": "Sr2AgAl3", "space_group": "Cm", "property": "electric field gradients and quadrupole couplings", "method": {"name": "r²SCAN", "program": "dft", "known_error": "In our tests on 74 crystals, 83 quadrupole couplings of various elements lay typically 10% from the measured ones, and within 25% four times in five, though small ones can be far off."}, "notes": ["The gradients are for atoms at rest. Vzz is the tensor's principal value of largest size. A coupling is the size of eQVzz/h, for the isotope's tabulated quadrupole moment Q (Stone, IAEA, INDC(NDS)-0833, 2021). A site's number counts its element's sites in the structure's order."], "caution": "Some of these results are doubtful; see the notes after them.", "values": {"sites": {"Sr1": {"Vzz_1e21_V_per_m2": 3.38, "asymmetry": 0.06, "isotope": "87Sr", "quadrupole_coupling_size_MHz": 24.9, "highest_NQR_line_MHz": 4.16}, "Sr2": {"Vzz_1e21_V_per_m2": 2.46, "asymmetry": 0.44, "isotope": "87Sr", "quadrupole_coupling_size_MHz": 18.1, "highest_NQR_line_MHz": 2.97}, "Ag": {"Vzz_1e21_V_per_m2": 5.29, "asymmetry": 0.11}, "Al1": {"Vzz_1e21_V_per_m2": 1.63, "asymmetry": 0.07, "Vzz_axis": "towards a neighbouring Ag", "isotope": "27Al", "quadrupole_coupling_size_MHz": 5.79, "highest_NQR_line_MHz": 1.73}, "Al2": {"Vzz_1e21_V_per_m2": -1.07, "asymmetry": 0.82, "Vzz_axis": "at 62° to its shortest bond (to Ag)", "isotope": "27Al", "quadrupole_coupling_size_MHz": 3.81, "highest_NQR_line_MHz": 1.04}, "Al3": {"Vzz_1e21_V_per_m2": 0.77, "asymmetry": 0.04, "Vzz_axis": "towards a neighbouring Al", "isotope": "27Al", "quadrupole_coupling_size_MHz": 2.73, "highest_NQR_line_MHz": 0.819}}}, "structure": {"cell": {"a": 11.195, "b": 4.707, "c": 7.885, "beta": 133.1}, "sites": [["Sr", "2a", 0, 0, 0], ["Sr", "2a", 0.1029, 0, 0.6103], ["Ag", "2a", 0.3862, 0, 0.5809], ["Al", "2a", 0.3914, 0, 0.2064], ["Al", "2a", 0.7143, 0, 0.3995], ["Al", "2a", 0.7179, 0, 0.0405]], "relaxed_in": "r²SCAN", "starting_structure": "a calculated one from the Alexandria database"}, "ground_state": {"method": "r²SCAN", "program": "dft", "energy_above_hull_meV_per_atom": 20, "magnetic_order": "none"}, "notes_on_the_results": {"notes": ["By Löwdin's projections, Al1's p orbital along the axis of Vzz holds 0.75 electrons, and the two across it 0.77 each on average; Al2's p orbital along the axis of Vzz holds 0.85 electrons, and the two across it 0.75 each on average; Al3's p orbital along the axis of Vzz holds 0.75 electrons, and the two across it 0.78 each on average. These counts move charge from anions to cations, so they compare only between sites with like neighbours, and to about 0.03 electron. In our tests an imbalance of under 0.2 electron followed the gradient poorly.", "At Sr1, Sr2 and Ag, a coarser mesh of k-points may change the gradient by up to a quarter, or by 0.04 × 10²¹ V/m² where it is small.", "Where the asymmetry is near 1, Vzz's sign and axis say little."]}, "run_times": {"this_property": ["r²SCAN single point with electric field gradients, 2 runs (6 atoms): 13 s (1,296 k-points) and 32 s (2,688 k-points) on 16 vCPUs (AMD EPYC).", "r²SCAN single point (6 atoms, 576 k-points): 38 s on 4 vCPUs (AMD EPYC).", "Together these used 15 vCPU-minutes."]}}